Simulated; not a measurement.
{"formula": "K5CuSb2", "space_group": "R-3m", "property": "electric field gradients and quadrupole couplings", "method": {"name": "r²SCAN+rVV10", "program": "dft", "known_error": "In our tests on 74 crystals, 83 quadrupole couplings of various elements lay typically 10% from the measured ones, and within 25% four times in five, though small ones can be far off."}, "notes": ["The gradients are for atoms at rest. Vzz is the tensor's principal value of largest size. A coupling is the size of eQVzz/h, for the isotope's tabulated quadrupole moment Q (Stone, IAEA, INDC(NDS)-0833, 2021). A site's number counts its element's sites in the structure's order.", "Spin–orbit coupling is left out, which can move the gradients at and beside Sb. In our tests it moved some heavy elements' by next to nothing, and Bi's in Bi₂Se₃ by over half.", "The remaining notes are on the crystal's structure and ground state.", "The gap in r²SCAN+rVV10 is typically 20 to 30% too narrow, by our tests.", "With spin–orbit coupling a gap in r²SCAN+rVV10 is usually too narrow, so it needn't be nearer the real one than the gap without."], "structure": {"cell": {"a": 5.892, "c": 27.878}, "sites": [["K", "3a", 0, 0, 0], ["K", "6c", 0, 0, 0.1364], ["K", "6c", 0, 0, 0.2834], ["Cu", "3b", 0, 0, 0.5], ["Sb", "6c", 0, 0, 0.4114]], "relaxed_in": "r²SCAN+rVV10", "starting_structure": "a calculated one from the Materials Project"}, "values": {"sites": {"K1": {"Vzz_1e21_V_per_m2": 0.032, "asymmetry": 0.0, "isotope": "39K", "quadrupole_coupling_size_MHz": 0.047, "highest_NQR_line_MHz": 0.023}, "K2": {"Vzz_1e21_V_per_m2": 1.98, "asymmetry": 0.0, "isotope": "39K", "quadrupole_coupling_size_MHz": 2.89, "highest_NQR_line_MHz": 1.44}, "K3": {"Vzz_1e21_V_per_m2": 1.19, "asymmetry": 0.0, "isotope": "39K", "quadrupole_coupling_size_MHz": 1.73, "highest_NQR_line_MHz": 0.867}, "Cu": {"Vzz_1e21_V_per_m2": -8.43, "asymmetry": 0.0, "Vzz_axis": "along c (towards a neighbouring Sb)", "isotope": "63Cu", "quadrupole_coupling_size_MHz": 44.9, "highest_NQR_line_MHz": 22.4}, "Sb": {"Vzz_1e21_V_per_m2": 0.77, "asymmetry": 0.0, "isotope": "121Sb", "quadrupole_coupling_size_MHz": 10.1, "highest_NQR_line_MHz": 3.03}}}, "ground_state": {"method": "r²SCAN+rVV10", "program": "dft", "energy_above_hull_meV_per_atom": 4, "magnetic_order": "none"}, "notes_on_the_results": {"notes": ["By Löwdin's projections, Cu's d orbitals hold 9.84 electrons, and dxy + dx²−y² − (dxz + dyz)/2 − dz² is +0.11, with z along the axis of Vzz. These counts move charge from anions to cations, so they compare only between sites with like neighbours, and to about 0.03 electron. A positive imbalance makes Vzz more positive, but uneven p orbitals, which aren't counted, often outweigh it.", "The remaining notes are on the crystal's structure and ground state.", "An estimate puts this formula's other structure higher. It rests on a stored DFT result in the DFT code's r²SCAN, shifted by a fit to the scale of the DFT code's r²SCAN+rVV10. Only the shift depends on a structure that a learned potential relaxed."]}, "run_times": {"this_property": ["r²SCAN+rVV10 single point with electric field gradients (8 atoms, 196 k-points): 15 s on 4 vCPUs (AMD EPYC).", "r²SCAN+rVV10 single point (8 atoms, 196 k-points): 21 s on 4 vCPUs (AMD EPYC).", "Together these used 2.4 vCPU-minutes."]}}